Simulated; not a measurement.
{"series": "Adatoms on Ru(0001) with Al in a quarter of its top layer", "what_changes": "the adatom", "about": "These values are gathered from the members' own records, and the series may have further members that aren't given here. A pair of members is compared in the methods that have both. The methods disagree on it if two put it in opposite orders, each by more than any stated margin, and it's otherwise too close to tell if one is within that margin. Signs are counted likewise. A percentage is null where the mean size is within the margin. Agreement between methods doesn't show that they're right.", "quantities": [{"quantity": "barrier for hopping, in the easiest direction, in eV", "methods_and_checks": ["Plane-wave PAW in the DFT code. Sites and paths were searched on a learned potential that was corrected to each member's first method, and were converged in every semilocal one, while any hybrid's values are single points. A barrier for hopping is the highest saddle on the lowest route that was found from the adatom's lowest site to a copy of it, less that site's energy. On flat faces, mostly of metals, r²SCAN+rVV10's barriers have a median error of 26% against 87 measurements, which misses our mark of 20%. No strained, capped, alloyed or partly covered metal was among them."], "members": [{"member": "Co", "note": "Its own record lists a doubt.", "PBEsol": 0.646, "r²SCAN+rVV10": 0.483, "RPBE": 0.502}, {"member": "Cu", "note": "Its own record lists a doubt.", "PBEsol": 0.325, "r²SCAN+rVV10": 0.314, "RPBE": 0.251}, {"member": "Mo", "note": "Its own record lists a doubt.", "PBEsol": 1.426, "r²SCAN+rVV10": 1.41, "RPBE": 1.27}, {"member": "Ru", "note": "Its own record lists a doubt.", "PBEsol": 0.775, "r²SCAN+rVV10": 0.601, "RPBE": 0.649}, {"member": "W", "note": "Its own record lists a doubt.", "PBEsol": 1.609, "r²SCAN+rVV10": 1.597, "RPBE": 1.448}], "agreement": {"margin": 0.02, "all methods": {"on_each_member's_sign": {"agree": 5, "disagree": 0}, "on_each_pair's_order": {"agree": 10, "disagree": 0}}, "r²SCAN+rVV10 against PBEsol": {"on_each_member's_sign": {"agree": 5, "disagree": 0}, "on_each_pair's_order": {"agree": 10, "disagree": 0}, "mean_difference": -0.0752, "mean_absolute_difference_as_percent_of_the_mean_size": 7.9, "mean_absolute_difference_in_changes_between_members_as_percent_of_their_mean_size": 14.2}, "RPBE against PBEsol": {"on_each_member's_sign": {"agree": 5, "disagree": 0}, "on_each_pair's_order": {"agree": 10, "disagree": 0}, "mean_difference": -0.132, "mean_absolute_difference_as_percent_of_the_mean_size": 13.8, "mean_absolute_difference_in_changes_between_members_as_percent_of_their_mean_size": 6.1}}}, {"quantity": "adsorption energy, in eV", "methods_and_checks": ["Plane-wave PAW in the DFT code. Sites and paths were searched on a learned potential that was corrected to each member's first method, and were converged in every semilocal one, while any hybrid's values are single points. An adsorption energy is from the clean slab and the free atom, and is negative where the atom binds. Against 26 measured adsorption energies of metal atoms, nearly all on metals, r²SCAN+rVV10's median error is 26% (0.53 eV; always guessing the measured median gives 15%), and it binds too strongly in 21. That misses our mark of 10%."], "members": [{"member": "Co", "note": "Its own record lists a doubt.", "PBEsol": -4.753, "r²SCAN+rVV10": -3.963, "RPBE": -3.503}, {"member": "Cu", "note": "Its own record lists a doubt.", "PBEsol": -3.554, "r²SCAN+rVV10": -3.552, "RPBE": -2.749}, {"member": "Mo", "note": "Its own record lists a doubt.", "PBEsol": -6.107, "r²SCAN+rVV10": -4.998, "RPBE": -4.806}, {"member": "Ru", "note": "Its own record lists a doubt.", "PBEsol": -6.233, "r²SCAN+rVV10": -5.177, "RPBE": -4.78}, {"member": "W", "note": "Its own record lists a doubt.", "PBEsol": -7.673, "r²SCAN+rVV10": -6.794, "RPBE": -6.338}], "agreement": {"margin": 0.02, "all methods": {"on_each_member's_sign": {"agree": 5, "disagree": 0}, "on_each_pair's_order": {"agree": 9, "disagree": 1}}, "r²SCAN+rVV10 against PBEsol": {"on_each_member's_sign": {"agree": 5, "disagree": 0}, "on_each_pair's_order": {"agree": 10, "disagree": 0}, "mean_difference": 0.767, "mean_absolute_difference_as_percent_of_the_mean_size": 13.5, "mean_absolute_difference_in_changes_between_members_as_percent_of_their_mean_size": 25.5}, "RPBE against PBEsol": {"on_each_member's_sign": {"agree": 5, "disagree": 0}, "on_each_pair's_order": {"agree": 9, "disagree": 1}, "mean_difference": 1.23, "mean_absolute_difference_as_percent_of_the_mean_size": 21.7, "mean_absolute_difference_in_changes_between_members_as_percent_of_their_mean_size": 14.2}}}]}